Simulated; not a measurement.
{"fragment": "AlH3(N(CH3)3)", "formula": "AlC3H12N", "covered_by": "N(CH3)2*, 5 in the cell, or 3.6 a nm²", "face": "Al₃Ti(110)", "about": "Part of a network of reactions for the thermal atomic layer deposition of Al3Ti on itself. The slab was cut from the crystal at rev-vdW-DF2's lattice (a = 3.833, c = 8.610 Å), and is 8.1 Å thick, with its lowest 57% of atoms held and Al outermost. In rev-vdW-DF2 it had the lowest surface energy of 23 endings of 9 low-index faces that aren't polar, each in its smallest cell, at chemical potentials midway between those of the film's equilibria with its two neighbouring solids. In rev-vdW-DF2's tests of this slab with Cl, CO and an adatom, a finer k-mesh than the energies' moved an energy of adsorption by up to 0.03 eV (1.9%), a wider cell (where the site was the same) by 0.007 eV (0.5%), and more held layers by 0.07 eV (4.5%), where the percentages are of those energies' mean size.", "method": "Plane-wave PAW DFT in our DFT code. rev-vdW-DF2 made the structures and vibrations, from starts that learned potentials proposed, and r²SCAN+rVV10, optB88-vdW and RPBE are single points on those structures. optB88-vdW is close kin to rev-vdW-DF2, so their agreement shows little. RPBE has no dispersion, so it binds large fragments too weakly, to the slab and to each other. A star marks what is adsorbed. Energies are electronic, with no zero-point energy unless they say so. PET-MAD ran with D3 dispersion. The slab is Al66Ti18, with its lowest 48 atoms held, in a cell of 1.40 nm² by 27.5 Å, with a dipole correction. Its k-mesh is 2×2 shifted for structures and 3×3 shifted for energies, which are extrapolated from a Gaussian smearing of 0.2 eV. Each energy had a search for lower electronic states. rev-vdW-DF2's also tested for a magnet, and the other methods have spin only where it found one. In a bond or a structure the slab's atoms are marked (s) and the layer's (l), and z is from the slab's highest atom under the layer alone. Atoms count as bonded within 1.22 times the sum of their covalent radii plus 0.1 Å, and hollows of different stacking aren't told apart. Wavenumbers are with the slab held still, so by the reduced mass the stretch of a bond to one of its atoms is too low, by up to about half where that atom is much the lighter. The layer is held still too, so the stretch of a heavy atom's bond to one of its light atoms can be several times too low. The layer's copies are spectators, and whatever the equation names is added to them. Every structure has that same count, which stay whole on the slab but are arranged anew, and its energy is taken against the layer alone, as its own search arranged it, which needn't be the lowest way. What is added can squeeze the spectators into the rest of a small cell, which can cost more than on a wide face at this coverage. Only a metal atom that is added, bare or in a complex, may bond to spectators, and not if one of its ligands is their like. Any other bond to one counts as another species, and so as another step. Whether such a layer would form, or last at a process's temperature, isn't tested here.", "the_layer_alone_in_rev-vdW-DF2": {"copies_by_their_bonds": {"N to 2 Al": 5}}, "known_errors": ["Against 9 binding energies of H, O and small molecules on Ru, Rh and Ir, derived from measurements, the mean absolute error was 0.33 eV (29% of the mean size) in rev-vdW-DF2, 0.49 (43%) in r²SCAN+rVV10, 0.33 (29%) in optB88-vdW and 0.29 (25%) in RPBE. In rev-vdW-DF2, all of them were too strong. RPBE's error is mostly that of NH₃ and two alkanes, which it binds too weakly or not at all. In rev-vdW-DF2, 7 differences between them of over 0.2 eV (0.61 on average) were 25% off, and 100% had the right sign. So rev-vdW-DF2 missed our pass mark (0.2 eV and 25%, with differences under 50% off and 85% right in sign). Trends between faces are barely tested. No measured case had a halogen, a precursor or a large ligand, or was on Mo or a compound.", "In all 26 whole reactions that were checked against tabulated enthalpies (of metal halides, carbonyls and RuO₄), all four methods put the way from the gaseous precursor to the film too far uphill, by a mean 1.6 to 1.9 eV a molecule (47% to 57% of the mean size). Their spread doesn't show this error, and how it's shared among the steps is unknown.", "That check is of clean faces. Among spectators only two values were checked, water's binding among O on Ru and CO's barrier to burning among O on Rh (with 0.44 of a layer, against the measured 0.5), and the mean absolute error was 0.18 eV (20% of the mean size) in rev-vdW-DF2, 0.33 (37%) in r²SCAN+rVV10, 0.18 (21%) in optB88-vdW and 0.27 (30%) in RPBE. These are too few for a pass.", "A lower arrangement may exist. A fragment that is no step's reactant has seldom had such a start.", "Of 161 random states and tops on covered faces, a search twice as long from another seed found one lower by over 0.1 eV for 29 (18%), by 1.12 eV at most, and only a higher one for 25. It found one for 1 of the 2 that had none.", "In 14 random cases with no spin in the narrower cells, VASP's r²SCAN+rVV10 gave the saddles' heights over their two ends within 0.008 eV of this program's on average (1.0% of their mean size), and 0.04 eV at worst."], "search": "The learned potential PET-MAD relaxed 56 starts, and then 32 changes to the lowest. The starts brought the free molecule down onto the layer or into a hole in it, or took its poses from the clean face, so a lower form may lie behind a barrier. One more lay on top of the layer, with its bonds held until DFT took over. Some were set aside, as it broke up (6 starts); one of the slab's atoms left its site (1 start). Another learned potential relaxed the lowest again. DFT relaxed 6 of the proposed structures.", "reaction": "AlH3(N(CH3)3)(g) → AlH3(N(CH3)3)*", "its_energy_eV": {"covered": {"rev-vdW-DF2": -0.53, "r²SCAN+rVV10": -0.53, "optB88-vdW": -0.7, "RPBE": 0.17, "range": "0.87 eV, 180% of their mean size (0.17 eV without RPBE)", "signs": "differ, but only by RPBE's"}, "clean": {"rev-vdW-DF2": -1.46, "r²SCAN+rVV10": -1.67, "optB88-vdW": -1.39, "RPBE": -0.62}}, "rise_from_the_clean_face_eV": {"rev-vdW-DF2": 0.93, "r²SCAN+rVV10": 1.14, "optB88-vdW": 0.68, "RPBE": 0.8, "range": "0.46 eV, 52% of their mean size (0.46 eV without RPBE)", "signs": "agree"}, "entrance": "PET-MAD pressed the molecule through the layer onto the slab and lifted it off in several ways, and DFT relaxed only the highest point of the lowest one or two, with the height of its centre held and springs that keep its bonds from stretching far, which can raise it. A point whose layer then moved by over 0.8 Å is passed over, so the easiest way in may be lower. It lay 4.6 Å from the slab, and at -0.23 eV against the free molecule in rev-vdW-DF2. So no clear barrier over the gas was seen, but the potential may hide one further in.", "in_rev-vdW-DF2": {"bonded": "it lies clear of the slab", "bonded_on_the_clean_face": "Al to 4 Al and 1 Ti; H to 1 Al (×3)", "bonds_to_the_slab_Å": "none, and the nearest contact is 3.29 Å", "own_bonds_Å": {"Al1–N6": 2.06, "C2–N6": 1.48, "N6–C7": 1.48, "N6–C11": 1.48, "Al1–H15": 1.61, "Al1–H16": 1.61, "Al1–H17": 1.61}, "bader_charge_e": -0.03, "bader_charges_e": {"Al1": 2.24, "C2": 0.29, "N6": -1.11, "C7": 0.27, "C11": 0.29}, "work_function_eV": {"the_layer_alone": 3.06, "with_it": 3.54}, "wavenumbers_cm-1": "25 36 37 56 59 74 194 209 214 242 282 290 292 404 408 501 517 521 737 751 758 818 983 988 1033 1078 1084 1213 1228 1232 1378 1389 1421 1425 1432 1437 1446 1453 1462 1764 1780 1810 2916 2920 2925 3003 3011 3013 3036 3046 3048", "to_the_nearest_spectators_Å": ["H9–H(l) 2.52", "H10–H(l) 2.53", "H9–H(l) 2.79"], "structure_Å": "Al1 0.00 0.00 5.69; C2 0.48 2.85 5.40; H3 -0.60 2.93 5.26; H4 0.98 3.72 4.92; H5 0.71 2.85 6.47; N6 0.96 1.59 4.79; C7 0.63 1.57 3.34; H8 -0.45 1.65 3.21; H9 1.13 2.42 2.82; H10 0.98 0.63 2.90; C11 2.42 1.46 4.97; H12 2.65 1.45 6.04; H13 2.76 0.51 4.53; H14 2.94 2.30 4.49; H15 0.41 0.23 7.22; H16 -1.53 0.32 5.27; H17 0.70 -1.24 4.92; H(l) 2.36 4.61 2.82; H(l) 2.38 -1.47 2.83; H(l) -0.66 4.56 2.79"}, "notes": ["AlH3(N(CH3)3)* is bound differently on the clean face (Al to 4 Al and 1 Ti; H to 1 Al (×3)), so the two faces' values are of unlike states."], "doubts": ["Some of these results are doubtful; see the notes after them."], "notes_on_the_results": {"doubts": ["In rev-vdW-DF2 3 of 6 starts of AlH3(N(CH3)3)* didn't stay as they were. The lowest of those became AlH3* + N(CH3)3*, 0.28 eV below the given state, which may be short-lived.", "On PET-MAD 6 of 56 starts of AlH3(N(CH3)3)* broke up, so it may split where it reaches the slab, as most of those starts put it in a ready hole in the layer. Its state is only the lowest that stayed whole."]}, "run_times": ["a search for a fragment's layers with the learned potential PET-MAD (174 atoms): 5,195 s on 16 vCPUs (AMD EPYC).", "anneals by molecular dynamics, and relaxations with a learned potential, and not DFT (129 atoms): 114 s on one shared H100.", "relaxations with a learned potential, and not DFT, 2 runs (129 to 146 atoms): 2 s each on one shared H100.", "rev-vdW-DF2 relaxation of a slab in our DFT code, 10 runs (129 to 146 atoms): 82 to 804 s each on 16 vCPUs (AMD EPYC, Intel Xeon).", "rev-vdW-DF2 single point on a slab in our DFT code, with a search for lower electronic states, 7 runs (129 to 146 atoms): 26 to 607 s each on 16 vCPUs (AMD EPYC, Intel Xeon).", "a search for a fragment's poses with the learned potential PET-MAD (101 atoms): 839 s on 16 vCPUs (AMD EPYC).", "a search for a fragment's poses among spectators with the learned potential PET-MAD (146 atoms): 1,614 s on 16 vCPUs (AMD EPYC).", "r²SCAN+rVV10 single point on a slab in our DFT code, with a search for lower electronic states, 4 runs (129 to 146 atoms): 137 to 179 s each on 16 vCPUs (AMD EPYC).", "optB88-vdW single point on a slab in our DFT code, with a search for lower electronic states, 4 runs (129 to 146 atoms): 47 to 161 s each on 16 vCPUs (AMD EPYC, Intel Xeon).", "RPBE single point on a slab in our DFT code, with a search for lower electronic states, 4 runs (129 to 146 atoms): 39 to 77 s each on 16 vCPUs (AMD EPYC, Intel Xeon).", "rev-vdW-DF2 force constants of an adsorbate by finite differences in our DFT code, 3 runs (146 atoms): 397 to 905 s each on 16 vCPUs (AMD EPYC, Intel Xeon).", "rev-vdW-DF2 relaxation with a molecule's height held in our DFT code, with the learned potential PET-MAD choosing the steps, 2 runs (146 atoms): 151 to 155 s each on 16 vCPUs (Intel Xeon)."]}